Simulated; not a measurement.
{"material": "amorphous SiO₂/largely crystalline HfO₂ with an oxide layer of 75% Lu and 25% Ho", "family": "dipole layers between amorphous silica and largely crystalline hafnia", "design": {"dopant": "Ho", "codopant": "Lu", "share": 75}, "added_cations_1e14_per_cm2": {"Ho": 1.81, "Lu": 5.44}, "method": "Learned potentials made this structure. NEP89 quenched the two films, and PET-MAD relaxed them, and then, with every mass set to 25 u, melted the middle of the stack at 5000 K, held it at 3200 K for 4.5 ps, cooled it to 1400 K in 9 ps and then to 100 K, and relaxed it. r²SCAN in our DFT code at 500 eV (PAW, Γ point, dipole correction) then relaxed it for up to 12 steps, towards 0.12 eV/Å. Atoms tagged 0 stayed where the potentials put them, and those tagged 2 moved as one body. The undoped stacks' and crystalline oxides' values were calculated beforehand in our DFT code, with the same PAW files. A threshold shift is the vacuum step of a blank, which is the same stack with a layer of HfO₂, less this stack's. The learned potential is poor for open 4f shells, so it melted Y in place of Ho, and only the DFT relaxation tells the two apart. There Ho is trivalent, with its 4f electrons held in the core, so their levels are left out of the gap.", "check_against_measurements": "This method missed its check: for six elements, differences between mean shifts were 0.32 V off, where 0.25 was allowed and predicting no change gives 0.44. That supports a large change's direction, and not its size. The other quantities are unchecked. No measured shift was compared for Ho. No measured shift was compared for Lu.", "limits": "There is no silicon channel, gate metal or fixed charge, and the layer was put at the interface by hand. The potentials have no explicit long-range electrostatics. PET-MAD's energies favour large dipoles more than r²SCAN's do, so it probably exaggerates differences between layers. The slab's free faces can set its gap. The melt's height is fixed by an assumed volume for each oxide, which the added thickness mostly repeats.", "note": "This is one small glass. Its step scatters from glass to glass by 0.6 to 1.2 V, depending on the layer, so only the mean of many is a prediction. A state's shares are as our DFT code divides it among the atoms, and another division would give other shares.", "caution": "Some of these results are doubtful; see the notes after them.", "zero_of_the_shifts": "The blank only adds HfO₂ to HfO₂, which should shift nothing, yet its vacuum step lies 0.26 ± 0.05 V from that of the stack with no layer, for an unknown cause. So the zero of these shifts is unsure by about that much, and those from the blank were mostly more negative than the measured ones. This layer's mean shift is negative from the blank and positive from the stack with no layer, so the calculation doesn't show which way it moves a threshold.", "threshold_shift_of_all_cells_V": {"mean": -0.136, "standard_error": 0.077, "cells": 128, "mean_from_the_stack_with_no_layer": 0.129}, "r2SCAN": {"vacuum_step_hafnia_less_silica_eV": -2.777, "slab_gap_eV": 0.625, "highest_filled_state_shares": {"O": 0.95, "Si": 0.05, "Hf": 0.0, "Lu": 0.0, "Ho": 0.0}, "lowest_empty_state_shares": {"O": 0.46, "Si": 0.01, "Hf": 0.48, "Lu": 0.04, "Ho": 0.01}, "threshold_shift_V": 1.258, "largest_force_left_eV_per_angstrom": 0.078, "dopants": {"Ho": {"effective_coordination_number": 4.91, "oxygen_bond_angstrom": 2.233, "share_of_its_oxygens_on_Si": 0.5, "share_of_its_oxygens_on_Hf": 0.5}, "Lu": {"effective_coordination_number": 4.71, "oxygen_bond_angstrom": 2.162, "share_of_its_oxygens_on_Si": 0.55, "share_of_its_oxygens_on_Hf": 0.45}}, "Si_O_Si_bridges": 41, "oxygens_on_one_Si": 14, "O_O_bonds": 0}, "structure_from_the_learned_potentials": {"cell_angstrom": [10.5, 10.5, 29.0], "elements": "O Si O Si O O O Si O O Si Si O O Si Si O Si O Si O O O O O O Si O O Si Si O Si O O O O O O O O O Si O Si Si Si Si O O O O O O O O Si Si O O O O Si Si O O Si O O O O Si O O Hf O Hf O O O O O O O Hf Hf O Hf O O O O O O O O O O O Hf O Hf O O O Hf Hf O Hf O Hf O O O O Hf O O O O O Hf Hf Hf O Hf O Hf O O O O O Hf Hf O Hf Hf Hf O Hf O Hf O Lu Lu Lu Lu Ho O O Lu O O Ho O O O Lu O O O O O", "tags": "10011010111001110001011000111001110010000001100101111000100010110011111012112111111111122212211122222221211122212221212122211111222121122221112211111111111111111111", "positions_angstrom": [[6.425, 4.895, 18.844], [8.084, 5.656, 6.516], [2.458, 1.23, 7.712], [1.622, 5.263, 12.799], [3.993, 5.787, 9.745], [4.621, 7.228, 5.421], [2.653, 3.22, 9.697], [8.967, 0.831, 7.1], [1.947, 9.31, 12.448], [6.636, 8.964, 10.957], [3.546, 4.386, 10.459], [7.81, 8.662, 6.717], [7.625, 8.585, 8.35], [7.345, 5.96, 15.409], [1.196, 7.954, 12.226], [7.827, 8.526, 9.932], [8.011, 5.58, 8.144], [2.859, 3.557, 5.683], [8.404, 7.239, 6.189], [8.764, 5.548, 16.123], [5.014, 1.647, 7.158], [9.066, 0.725, 12.859], [0.468, 0.525, 10.838], [6.356, 9.006, 6.085], [0.539, 3.223, 7.88], [4.599, 8.04, 7.884], [7.535, 1.102, 13.177], [8.213, 6.975, 10.359], [6.697, 10.206, 13.375], [5.016, 5.669, 5.835], [3.93, 6.607, 8.31], [6.97, 7.631, 13.225], [1.237, 7.389, 9.162], [1.817, 6.801, 13.317], [9.648, 1.973, 6.151], [4.716, 5.544, 7.412], [4.807, 3.708, 11.218], [10.43, 6.488, 8.868], [6.643, 5.344, 5.751], [5.637, 10.237, 8.674], [2.336, 6.854, 8.068], [2.965, 3.714, 7.294], [6.07, 1.26, 8.305], [8.218, 4.518, 12.875], [6.218, 8.86, 12.502], [10.417, 3.417, 6.361], [4.815, 8.59, 6.355], [0.029, 1.226, 12.249], [9.85, 0.458, 8.394], [9.138, 9.382, 10.3], [6.71, 7.814, 18.25], [2.516, 4.846, 11.595], [1.534, 7.273, 10.764], [3.967, 4.629, 5.088], [7.546, 1.38, 7.658], [0.984, 8.976, 8.96], [5.506, 2.238, 11.105], [3.644, 0.997, 6.57], [3.87, 9.921, 6.14], [9.304, 4.615, 6.131], [7.251, 1.653, 14.703], [1.226, 3.705, 5.379], [8.983, 5.911, 9.372], [9.394, 4.178, 11.807], [8.76, 9.914, 6.312], [3.258, 1.998, 5.323], [10.419, 10.079, 9.598], [6.819, 2.156, 12.169], [6.083, 2.24, 9.609], [4.694, 8.728, 13.01], [10.116, 2.772, 11.903], [2.073, 2.758, 8.246], [5.002, 7.376, 20.182], [3.29, 9.067, 22.091], [5.145, 3.44, 18.269], [8.619, 7.757, 20.265], [1.538, 7.952, 22.376], [1.283, 5.207, 19.552], [1.521, 7.7, 20.262], [3.331, 10.175, 18.206], [5.433, 8.85, 16.015], [5.118, 5.048, 14.049], [1.223, 2.108, 16.576], [5.179, 10.226, 19.948], [6.967, 6.62, 19.776], [3.117, 6.328, 19.793], [8.84, 3.927, 15.789], [10.289, 0.039, 23.479], [8.537, 4.137, 23.905], [5.036, 4.136, 23.912], [4.142, 0.726, 14.989], [8.54, 1.331, 23.854], [1.54, 9.391, 23.903], [4.999, 2.357, 20.119], [3.61, 4.736, 18.668], [8.65, 5.212, 20.165], [10.288, 9.067, 22.09], [8.537, 9.389, 23.905], [5.038, 6.58, 23.855], [3.29, 5.287, 23.481], [10.285, 1.29, 21.894], [3.29, 0.036, 23.482], [1.535, 6.581, 23.848], [8.434, 2.485, 20.33], [1.534, 1.332, 23.851], [10.19, 1.314, 19.821], [10.18, 6.525, 19.696], [10.194, 2.936, 18.522], [6.788, 0.037, 23.481], [3.291, 3.817, 22.09], [8.537, 2.701, 22.379], [9.876, 6.341, 15.221], [6.784, 3.818, 22.092], [3.29, 1.29, 21.899], [5.039, 9.388, 23.908], [1.683, 3.602, 18.281], [6.783, 6.541, 21.899], [4.497, 1.103, 11.594], [6.786, 9.068, 22.089], [1.706, 2.433, 20.186], [10.288, 6.539, 21.895], [8.537, 7.952, 22.379], [6.787, 5.286, 23.483], [1.64, 8.882, 18.481], [3.5, 6.568, 15.627], [5.925, 0.208, 15.684], [1.539, 4.732, 16.604], [3.35, 1.048, 19.782], [1.541, 4.139, 23.905], [3.29, 6.54, 21.897], [5.042, 1.331, 23.857], [8.658, 0.146, 19.369], [8.54, 6.578, 23.849], [5.104, 8.885, 18.345], [6.865, 0.956, 19.653], [10.289, 3.815, 22.09], [5.038, 7.95, 22.38], [1.54, 2.701, 22.377], [10.289, 5.287, 23.478], [1.239, 0.02, 19.557], [8.364, 3.861, 18.753], [5.255, 3.481, 16.272], [5.037, 2.7, 22.382], [6.787, 1.292, 21.897], [8.822, 6.666, 13.32], [3.578, 4.546, 15.378], [3.401, 0.08, 12.957], [6.783, 3.924, 14.608], [1.405, 7.001, 15.968], [0.34, 7.444, 17.976], [8.95, 5.63, 17.726], [5.329, 7.111, 14.685], [3.285, 7.643, 18.277], [10.145, 8.033, 12.597], [0.331, 3.13, 15.046], [3.333, 2.232, 18.066], [6.059, 0.227, 17.641], [1.572, 9.235, 16.459], [2.585, 0.592, 16.442], [9.124, 4.577, 10.284], [6.983, 2.458, 18.254], [1.118, 1.342, 13.443], [0.02, 5.235, 12.423], [1.899, 4.249, 14.016]]}, "structure_after_r2SCAN": {"cell_angstrom": [10.5, 10.5, 29.0], "elements": "O Si O Si O O O Si O O Si Si O O Si Si O Si O Si O O O O O O Si O O Si Si O Si O O O O O O O O O Si O Si Si Si Si O O O O O O O O Si Si O O O O Si Si O O Si O O O O Si O O Hf O Hf O O O O O O O Hf Hf O Hf O O O O O O O O O O O Hf O Hf O O O Hf Hf O Hf O Hf O O O O Hf O O O O O Hf Hf Hf O Hf O Hf O O O O O Hf Hf O Hf Hf Hf O Hf O Hf O Lu Lu Lu Lu Ho O O Lu O O Ho O O O Lu O O O O O", "tags": "10011010111001110001011000111001110010000001100101111000100010110011111012112111111111122212211122222221211122212221212122211111222121122221112211111111111111111111", "positions_angstrom": [[6.568, 4.65, 18.502], [8.084, 5.656, 6.516], [2.458, 1.23, 7.712], [1.591, 5.225, 12.684], [4.023, 5.806, 9.741], [4.621, 7.228, 5.421], [2.656, 3.238, 9.696], [8.967, 0.831, 7.1], [1.909, 9.264, 12.463], [6.644, 8.928, 10.892], [3.598, 4.388, 10.419], [7.81, 8.662, 6.717], [7.625, 8.585, 8.35], [7.3, 5.818, 15.254], [1.154, 7.925, 12.195], [7.86, 8.516, 9.906], [8.011, 5.58, 8.144], [2.859, 3.557, 5.683], [8.404, 7.239, 6.189], [8.71, 5.472, 15.998], [5.014, 1.647, 7.158], [9.107, 0.654, 12.74], [0.547, 0.493, 10.801], [6.356, 9.006, 6.085], [0.539, 3.223, 7.88], [4.599, 8.04, 7.884], [7.587, 1.007, 13.077], [8.266, 6.956, 10.386], [6.737, 10.109, 13.288], [5.016, 5.669, 5.835], [3.93, 6.607, 8.31], [6.938, 7.536, 13.119], [1.236, 7.393, 9.143], [1.761, 6.746, 13.267], [9.648, 1.973, 6.151], [4.716, 5.544, 7.412], [4.865, 3.723, 11.172], [10.43, 6.488, 8.868], [6.643, 5.344, 5.751], [5.637, 10.237, 8.674], [2.336, 6.854, 8.068], [2.965, 3.714, 7.294], [6.07, 1.26, 8.305], [8.306, 4.384, 12.811], [6.209, 8.78, 12.403], [10.417, 3.417, 6.361], [4.815, 8.59, 6.355], [0.091, 1.169, 12.208], [9.85, 0.458, 8.394], [9.163, 9.372, 10.303], [6.888, 7.622, 17.929], [2.628, 4.866, 11.596], [1.526, 7.255, 10.749], [3.967, 4.629, 5.088], [7.546, 1.38, 7.658], [0.984, 8.976, 8.96], [5.554, 2.255, 11.029], [3.644, 0.997, 6.57], [3.87, 9.921, 6.14], [9.304, 4.615, 6.131], [7.36, 1.522, 14.619], [1.226, 3.705, 5.379], [8.994, 5.892, 9.356], [9.447, 4.092, 11.692], [8.76, 9.914, 6.312], [3.258, 1.998, 5.323], [10.428, 10.073, 9.574], [6.829, 2.118, 12.164], [6.163, 2.311, 9.566], [4.682, 8.668, 12.886], [10.212, 2.721, 11.847], [2.073, 2.758, 8.246], [5.2, 7.098, 19.857], [3.478, 8.772, 21.753], [5.298, 3.184, 17.974], [8.816, 7.489, 19.945], [1.726, 7.658, 22.039], [1.472, 4.954, 19.311], [1.713, 7.452, 19.941], [3.488, 9.926, 17.869], [5.436, 8.681, 15.81], [5.131, 4.857, 13.858], [1.343, 1.934, 16.368], [5.314, 9.983, 19.656], [7.174, 6.364, 19.4], [3.295, 6.083, 19.465], [8.787, 3.804, 15.916], [10.476, -0.255, 23.142], [8.725, 3.843, 23.568], [5.224, 3.842, 23.575], [4.217, 0.602, 14.779], [8.728, 1.037, 23.516], [1.728, 9.097, 23.565], [5.169, 2.102, 19.81], [3.756, 4.493, 18.32], [8.838, 4.892, 19.862], [10.475, 8.772, 21.752], [8.724, 9.094, 23.567], [5.225, 6.285, 23.518], [3.477, 4.992, 23.144], [10.473, 0.995, 21.557], [3.478, -0.258, 23.144], [1.723, 6.286, 23.51], [8.58, 2.214, 19.983], [1.722, 1.038, 23.514], [10.335, 1.064, 19.483], [10.334, 6.233, 19.376], [10.349, 2.721, 18.239], [6.976, -0.257, 23.144], [3.478, 3.523, 21.753], [8.724, 2.407, 22.042], [9.849, 6.11, 15.026], [6.972, 3.524, 21.754], [3.478, 0.996, 21.562], [5.226, 9.093, 23.571], [1.857, 3.354, 18.047], [6.97, 6.246, 21.562], [4.533, 1.131, 11.499], [6.973, 8.774, 21.752], [1.873, 2.168, 19.882], [10.475, 6.245, 21.557], [8.724, 7.658, 22.041], [6.974, 4.992, 23.146], [1.81, 8.615, 18.161], [3.511, 6.304, 15.445], [5.992, 0.041, 15.455], [1.513, 4.516, 16.41], [3.539, 0.771, 19.453], [1.728, 3.844, 23.567], [3.477, 6.246, 21.56], [5.229, 1.036, 23.52], [8.83, -0.116, 19.019], [8.727, 6.284, 23.511], [5.251, 8.639, 18.038], [7.044, 0.697, 19.323], [10.477, 3.521, 21.752], [5.226, 7.656, 22.043], [1.727, 2.407, 22.04], [10.477, 4.992, 23.141], [1.388, -0.215, 19.184], [8.517, 3.618, 18.365], [5.313, 3.213, 15.987], [5.225, 2.405, 22.044], [6.974, 0.998, 21.56], [8.792, 6.577, 13.123], [3.596, 4.29, 15.154], [3.438, 0.022, 12.773], [6.806, 3.761, 14.411], [1.417, 6.78, 15.661], [0.532, 7.156, 17.673], [8.922, 5.658, 17.594], [5.302, 6.926, 14.498], [3.47, 7.408, 17.984], [10.114, 8.015, 12.596], [0.317, 3.071, 15.021], [3.496, 1.972, 17.768], [6.234, -0.001, 17.393], [1.67, 8.974, 16.156], [2.625, 0.37, 16.149], [9.105, 4.499, 10.192], [7.128, 2.214, 17.938], [1.137, 1.292, 13.437], [0.033, 5.236, 12.198], [1.789, 4.188, 13.892]]}, "notes_on_the_results": {"known_limit": "Where our DFT code holds a lanthanide's 4f shell in the core, it uses pslibrary's PAW files with an added f projector. That projector was set by agreement with VASP, so a repeat in VASP isn't wholly independent. "}, "run_times": ["melt and quench of 2 cells with the learned potential PET-MAD, 64 runs (164 atoms): 2,231 to 6,120 s each on 4 vCPUs (AMD EPYC, Intel Xeon).", "r²SCAN relaxation in our DFT code, 128 runs (164 atoms): 119 to 1,340 s each on 16 vCPUs (AMD EPYC, Intel Xeon).", "HSE06 single point in our DFT code, 4 runs (164 atoms): 562 to 1,025 s each on 16 vCPUs (AMD EPYC, Intel Xeon)."]}